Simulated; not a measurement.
{"formula": "C17H16N2S", "space_group": "P-1", "property": "band gap", "method": {"name": "HSE06, without phonons or spin–orbit coupling, but for the values that name the coupling", "program": "dft", "known_error": ""}, "notes": ["Coordinates of k are in the reciprocal axes of the conventional cell."], "structure": {"cell": {"a": 8.131, "b": 9.401, "c": 9.648, "alpha": 88.47, "beta": 71.62, "gamma": 84.77}, "sites": [["C", "2i", 0.0044, 0.3809, 0.3648], ["C", "2i", 0.0225, 0.3237, 0.8886], ["C", "2i", 0.0448, 0.4831, 0.26], ["C", "2i", 0.0796, 0.1669, 0.5002], ["C", "2i", 0.0792, 0.4173, 0.775], ["C", "2i", 0.079, 0.1366, 0.0518], ["C", "2i", 0.0921, 0.8391, 0.8507], ["C", "2i", 0.1223, 0.2731, 0.3955], ["C", "2i", 0.1361, 0.2178, 0.9259], ["C", "2i", 0.1844, 0.0241, 0.0899], ["C", "2i", 0.2227, 0.0709, 0.5003], ["C", "2i", 0.2688, 0.4161, 0.6901], ["C", "2i", 0.3178, 0.1928, 0.8243], ["C", "2i", 0.374, 0.1047, 0.3972], ["C", "2i", 0.3917, 0.3343, 0.7628], ["C", "2i", 0.4102, 0.4218, 0.8874], ["C", "2i", 0.4292, 0.6943, 0.3507], ["H", "2i", 0.0514, 0.8398, 0.4264], ["H", "2i", 0.1146, 0.6693, 0.0483], ["H", "2i", 0.1303, 0.6256, 0.5693], ["H", "2i", 0.1804, 0.4902, 0.1962], ["H", "2i", 0.2155, 0.9796, 0.5721], ["H", "2i", 0.2883, 0.3687, 0.5825], ["H", "2i", 0.2848, 0.4452, 0.9713], ["H", "2i", 0.3048, 0.526, 0.6694], ["H", "2i", 0.312, 0.1277, 0.7335], ["H", "2i", 0.34, 0.754, 0.3019], ["H", "2i", 0.3776, 0.5922, 0.391], ["H", "2i", 0.4035, 0.1327, 0.8766], ["H", "2i", 0.4357, 0.7544, 0.4442], ["H", "2i", 0.462, 0.5233, 0.8467], ["H", "2i", 0.5029, 0.0511, 0.3721], ["H", "2i", 0.4982, 0.3627, 0.9381], ["N", "2i", 0.2321, 0.8183, 0.7704], ["N", "2i", 0.2667, 0.9293, 0.122], ["S", "2i", 0.3432, 0.2524, 0.299]], "relaxed_in": "r²SCAN+rVV10", "starting_structure": "a measured one from the Crystallography Open Database"}, "values": {"band_gap_eV": 2.16, "gap_type": "direct", "valence_top_at": "zone-boundary point k = (0.5, 0.5, 0.5)", "conduction_bottom_at": "zone-boundary point k = (0.5, 0.5, 0.5)", "least_direct_gap_eV": 2.16, "band_gap_with_spin_orbit_eV": 2.16}, "ground_state": {"method": "r²SCAN+rVV10", "program": "dft", "energy_above_hull_meV_per_atom": 220, "band_gap_eV": 1.66, "magnetic_order": "none"}, "notes_on_the_results": {"notes": ["The conduction bands are as low at Γ, to within 0.01 eV.", "Spin–orbit coupling doesn't change the gap in r²SCAN on this structure, and so is taken not to change HSE06's."]}, "run_times": {"this_property": ["HSE06 single point with band energies (72 atoms, 18 k-points, bands at 8 k-points): 76 s on 32 vCPUs (Intel Xeon).", "r²SCAN single point, 2 runs (72 atoms): 15 s (3×3×3 k-mesh) and 42 s (64 k-points) on 16 vCPUs (Intel Xeon).", "r²SCAN single point with band energies, 3 runs (72 atoms, 3×3×3 k-mesh): from 31 s (bands at 30 k-points) to 48 s (bands at 68 k-points) on 16 vCPUs (Intel Xeon), summing to 2.1 min.", "r²SCAN+SOC single point with band energies (72 atoms, 3×3×3 k-mesh, with a search for the band edges over many further k-points): 43 s on 16 vCPUs (Intel Xeon).", "Together these used 1.7 vCPU-hours.", "Of these, the runs added for a study of the band edges with spin–orbit coupling (methods run: r²SCAN, r²SCAN+SOC) used 60 vCPU-minutes.", "A calculation may also rest on runs that weren't added for it."]}}